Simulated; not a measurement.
{"formula": "Zn2SnO4", "space_group": "P4_122", "property": "a dopant's or impurity's charge states, levels and formation energy", "of": {"defect": "interstitial Ag"}, "series": ["Guests between the atoms in Zn2SnO4 (P4_122)", "Ag between the atoms in different crystals"], "results": {"r²SCAN": {"method": {"name": "r²SCAN supercell at one k-point, searched from several starting structures in PBEsol, corrected for its size, and set against HSE06's band edges, with the energies of the states that are stable or nearly so from a larger supercell of 280 atoms", "program": "VASP 6.6.1 for the supercells and the alignment of the band edges, and our DFT code for the host's permittivities, gap in HSE06 and competing phases, with our own scripts for the search, the relaxations and the size correction", "known_error": "As it's run here, against 10 measured levels of interstitials (all in Si or Ge), this method was 0.08 eV off on average, or 7% of the gap (18% at worst), where guessing mid-gap is 27% off. Any that it didn't find in the gap (2) count as at its edge. That passed our mark. As it's run here, against 33 measured levels of 4d and 5d metals on a site (21 in Si or Ge), this method was 0.18 eV off on average, or 14% of the gap (35% at worst), and mostly too high, where guessing mid-gap is 26% off. Any that it didn't find in the gap (5) count as at its edge. That passed our mark. The tests of the method as it's run here weren't blind: the calculation, and our rules for which values count, were refined after results on those cases had been seen, though nothing was fitted to them. Formation energies were checked only for 8 interstitial 3d metals in Si, and were 0.43 eV (16%) from measured ones on average, and mostly too low.", "formation_energies": "They are VASP's, all lowered by 0.16 eV, which is our DFT code's difference from it on single points at a charge of +1, each with its own elements. That is because VASP's PAW files here are lighter. At a charge of +4 the shifted energy still lies about 0.11 eV above our DFT code's."}, "values": {"host_band_gap_in_HSE06_eV": 3.27, "stable_charges": [4, 3, 2, 1, 0], "transition_levels": [{"charges": "+4/+3", "above_valence_band_eV": 0.25, "below_conduction_band_eV": 3.02}, {"charges": "+3/+2", "above_valence_band_eV": 0.79, "below_conduction_band_eV": 2.49}, {"charges": "+2/+1", "above_valence_band_eV": 1.14, "below_conduction_band_eV": 2.13}, {"charges": "+1/0", "rests_on": "a hydrogen-like model with r²SCAN's band mass", "above_valence_band_eV": 3.24, "below_conduction_band_eV": 0.03, "kind": "shallow donor"}], "formation_energy_with_fermi_level_at_valence_band_top_eV": {"+4": -1.35, "+3": -1.1, "+2": -0.31, "+1": 0.82, "0": 4.07}, "formation_energy_with_fermi_level_in_mid_gap_eV": 2.46, "growth_for_these_energies": {"favours_the_defect": "most", "chemical_potentials_from_elements_at_0_K_eV": {"Ag": 0.0}, "in_equilibrium_with": ["elemental Ag"]}, "unpaired_electrons": {"+4": 1, "+3": null, "+2": 1, "+1": 0}, "capture_of_a_carrier": {"charge_before": 2, "captures": "electron", "zero_phonon_line_eV": 2.13, "relaxation_energy_eV": 0.81, "mean_phonon_energy_meV": null, "huang_rhys_factor": null, "classical_barrier_to_nonradiative_capture_eV": null, "emission_peak_if_radiative_eV": 1.32, "emission_width_at_300_K_eV": 0.57}}, "bader_charges": {"method": "Bader's partition of r²SCAN's density in our DFT code, on VASP's structures and spins, in units of e. They are usually much smaller than formal charges.", "by_the_cell's_charge": {"+4": {"guest": 1.34, "nearest_neighbours": [{"element": "O", "count": 6, "mean_charge": -1.13, "in_the_perfect_crystal": -1.3}]}, "+3": {"guest": 1.18, "nearest_neighbours": [{"element": "O", "count": 6, "mean_charge": -1.19, "in_the_perfect_crystal": -1.3}]}, "+2": {"guest": 0.9, "nearest_neighbours": [{"element": "Zn", "count": 1, "mean_charge": 1.32, "in_the_perfect_crystal": 1.35}, {"element": "O", "count": 6, "mean_charge": -1.25, "in_the_perfect_crystal": -1.3}]}, "+1": {"guest": 0.6, "nearest_neighbours": [{"element": "Zn", "count": 1, "mean_charge": 1.3, "in_the_perfect_crystal": 1.35}, {"element": "O", "count": 3, "mean_charge": -1.28, "in_the_perfect_crystal": -1.31}]}}}, "second_code": {"method": "Our DFT code repeated the stable states in r²SCAN as single points on VASP's structures and spins, with its own PAW files and its own energies of the elements. It then searched each for a lower electronic state, with the spin free and the atoms held. The structures, the band edges, any change in a larger supercell and any hydrogen-like estimate are taken from the first calculation, so those aren't checked.", "levels_above_valence_band": {"(+4/+3)": {"VASP_eV": 0.25, "dft_eV": 0.29, "difference_as_percent_of_the_gap": 1.3}, "(+3/+2)": {"VASP_eV": 0.79, "dft_eV": 0.84, "difference_as_percent_of_the_gap": 1.7}, "(+2/+1)": {"VASP_eV": 1.14, "dft_eV": 1.15, "difference_as_percent_of_the_gap": 0.3}}, "formation_energy_from_the_elements_in_mid_gap": {"VASP_eV": 2.62, "dft_eV": 2.46, "difference_as_percent": -6.1}, "search_by_charge": {"+4": "It found no state more than 0.05 eV lower.", "+3": "It found no state more than 0.05 eV lower.", "+2": "It found no state more than 0.05 eV lower.", "+1": "It found no state more than 0.05 eV lower."}}, "g0w0": {"method": "Our DFT code ran G₀W₀ from r²SCAN, without spin–orbit coupling, on the host's own cell, with a k-mesh of 3×3×2, and on the defect's closed shells, with the supercell's 112 sites and one k-point. A closed shell's quasiparticle gives the level with the atoms held, and our own code corrects that for the cell's size, taking its charge as a point. VASP's energy of the relaxation that follows is added where an electron leaves, and subtracted where one arrives. A level that takes several electrons at once is the mean of its steps. These levels weren't converged in the cell's size or checked against measurements, and a d or f level can depend strongly on the functional from which G₀W₀ starts.", "host's_gap_eV": 3.85, "levels": {"(+2/+1)": {"r²SCAN's_level_as_percent_of_HSE06's_gap": 35, "G₀W₀'s_level_above_its_valence_band_eV": 0.78, "as_percent_of_its_gap": 20, "steps": [{"from_charge": 1, "to_charge": 2, "G₀W₀'s_level_with_the_atoms_held_eV": 0.27, "r²SCAN's_relaxation_energy_eV": 0.56, "change_in_a_larger_supercell_eV": -0.05}]}}}}, "HSE06": {"method": {"name": "HSE06 supercell at one k-point, with the atoms relaxed from where r²SCAN left them after a search in PBEsol, and corrected for its size, with r²SCAN's changes of energy in a larger supercell of 280 atoms", "program": "Our DFT code, after the semilocal runs in VASP 6.6.1, with our own scripts for the search, the relaxations and the size correction", "known_error": "As it's run here, against 9 measured levels of interstitials (all in Si or Ge), this method was 0.13 eV off on average, or 12% of the gap (28% at worst), where guessing mid-gap is 26% off. Any that it didn't find in the gap (2) count as at its edge. That missed our pass mark, since it lacked over a fifth of the levels. It gave no value for 1 more. As it's run here, against 33 measured levels of 4d and 5d metals on a site (21 in Si or Ge), this method was 0.12 eV off on average, or 10% of the gap (32% at worst), and mostly too high, where guessing mid-gap is 26% off. Any that it didn't find in the gap (6) count as at its edge. That passed our mark. The tests of the method as it's run here weren't blind: the calculation, and our rules for which values count, were refined after results on those cases had been seen, though nothing was fitted to them."}, "values": {"host_band_gap_eV": 3.31, "stable_charges": [3, 2, 1, 0], "transition_levels": [{"charges": "+3/+2", "above_valence_band_eV": 0.7, "below_conduction_band_eV": 2.61}, {"charges": "+2/+1", "above_valence_band_eV": 0.87, "below_conduction_band_eV": 2.44}, {"charges": "+1/0", "rests_on": "a hydrogen-like model with r²SCAN's band mass", "above_valence_band_eV": 3.28, "below_conduction_band_eV": 0.03, "kind": "shallow donor"}], "capture_of_a_carrier": {"charge_before": 2, "captures": "electron", "zero_phonon_line_eV": 2.44, "relaxation_energy_eV": 1.0, "mean_phonon_energy_meV": null, "huang_rhys_factor": null, "classical_barrier_to_nonradiative_capture_eV": null, "emission_peak_if_radiative_eV": 1.44, "emission_width_at_300_K_eV": 0.63}}}, "DD-RSH-CAM": {"method": {"name": "DD-RSH-CAM supercell at one k-point, with the atoms relaxed from where r²SCAN left them after a search in PBEsol, and also from where the other hybrid did, and corrected for its size, with r²SCAN's changes of energy in a larger supercell of 280 atoms", "program": "Our DFT code, after the semilocal runs in VASP 6.6.1, with our own scripts for the search, the relaxations and the size correction", "known_error": "As it's run here, against 9 measured levels of interstitials (all in Si or Ge), this method was 0.23 eV off on average, or 20% of the gap (54% at worst), and mostly too high, where guessing mid-gap is 26% off. Any that it didn't find in the gap (2) count as at its edge. That missed our pass mark, since it lacked over a fifth of the levels. It gave no value for 1 more. As it's run here, against 31 measured levels of 4d and 5d metals on a site (21 in Si or Ge), this method was 0.17 eV off on average, or 13% of the gap (32% at worst), and mostly too high, where guessing mid-gap is 25% off. Any that it didn't find in the gap (6) count as at its edge. That passed our mark. It gave no value for 2 more. The tests of the method as it's run here weren't blind: the calculation, and our rules for which values count, were refined after results on those cases had been seen, though nothing was fitted to them."}, "values": {"host_band_gap_eV": 4.78, "stable_charges": [4, 3, 2, 1, 0], "transition_levels": [{"charges": "+4/+3", "above_valence_band_eV": 0.56, "below_conduction_band_eV": 4.22}, {"charges": "+3/+2", "above_valence_band_eV": 1.49, "below_conduction_band_eV": 3.29}, {"charges": "+2/+1", "above_valence_band_eV": 1.77, "below_conduction_band_eV": 3.01}, {"charges": "+1/0", "rests_on": "a hydrogen-like model with r²SCAN's band mass", "above_valence_band_eV": 4.75, "below_conduction_band_eV": 0.03, "kind": "shallow donor"}], "capture_of_a_carrier": {"charge_before": 2, "captures": "electron", "zero_phonon_line_eV": 3.01, "relaxation_energy_eV": 1.17, "mean_phonon_energy_meV": null, "huang_rhys_factor": null, "classical_barrier_to_nonradiative_capture_eV": null, "emission_peak_if_radiative_eV": 1.84, "emission_width_at_300_K_eV": 0.7}}}}, "agreement": "The functionals r²SCAN, HSE06 and DD-RSH-CAM agree that this defect can turn positive (a donor level), but not on its charges: in r²SCAN and DD-RSH-CAM it is stable at a charge of +4, +3, +2, +1 and 0; in HSE06 at +3, +2, +1 and 0. A level counts here however deep it is, and needn't dope the crystal. Of the levels that can be compared, (+2/+1) differs most: r²SCAN, HSE06 and DD-RSH-CAM put it 35%, 26% and 37% of the way up their gaps, and differ by 11% of the gap. These results aren't independent: the hybrids start from r²SCAN's structures and spins, or from each other's, and try no other charge, and r²SCAN takes HSE06's band edges. At a charge of +3 their spins differ, with a net moment of 2 μB in r²SCAN, 0 μB in HSE06 and 2 μB in DD-RSH-CAM.", "formation_energy_from_the_elements_in_mid_gap": {"about": "The guest comes from its element at 0 K, and any atom that it replaces returns to its own, so no compound limits their chemical potentials. The Fermi level is in the middle of HSE06's gap, and each method has its own lowest charge there. The elements have r²SCAN's structures and magnetic orders in each method, but for weak moments and moves worth under 0.05 eV, and any change that r²SCAN found in a larger supercell is added in each. Unless it's noted otherwise, the r²SCAN and rev-vdW-DF2 values are VASP's, shifted by our DFT code's difference from it on single points in r²SCAN. The HSE06 value comes from the same code and supercells as its levels, with no dispersion forces. The rev-vdW-DF2 value comes from single points in VASP on r²SCAN's structures and spins, at each charge within 0.5 eV of the lowest in r²SCAN. HSE06's and rev-vdW-DF2's formation energies haven't been checked against measurements.", "r²SCAN": {"program": "VASP, shifted towards our DFT code", "charge": 1, "energy_eV": 2.46}, "HSE06": {"program": "our DFT code", "charge": 1, "energy_eV": 2.72, "by_charge_with_fermi_level_at_valence_band_top_eV": {"+3": -0.51, "+2": 0.19, "+1": 1.06}}, "rev-vdW-DF2": {"program": "VASP, shifted towards our DFT code", "charge": 1, "energy_eV": 2.7}, "agreement": {"on_the_sign": "they agree", "spread_eV": 0.26, "spread_as_percent_of_the_mean_size": 10}}, "explaining_quantities": {"about": "These are for the first supercell, and the charges that came out stable, except those whose energy is only an estimate. Each functional relaxes from the last one's structure, and stops once it's predicted to gain under 8 meV more (16 in r²SCAN, after its first step), so distances may be a few hundredths of an Å off its own minimum, or still the last one's. One k-point can split bonds that should be equal, by as much as 6% for a soft centre in a narrow gap, and so a splitting of that size doesn't show a real distortion. A guest's move off its site may be false too. Orbitals are Kohn–Sham ones at the supercell's one k-point, which misses the band edges, and count from that functional's own valence-band top with no correction for the cell's charge, so they aren't transition levels. The nearest atoms needn't all be bonded.", "host_band_edges_on_r²SCAN's_structure_with_the_mean_potentials_aligned": {"r²SCAN": {"valence_band_top_eV": 0.0, "conduction_band_bottom_eV": 2.01}, "HSE06": {"valence_band_top_eV": -0.96, "conduction_band_bottom_eV": 2.31}}, "host_static_permittivity_in_r²SCAN_principal_values": [10.9, 10.9, 10.9], "r²SCAN": {"moments_and_shares": "within VASP's atomic spheres", "by_charge": {"+4": {"nearest_atoms_Å": {"O": [2.01, 2.02, 2.04, 2.09, 2.23, 2.26]}, "largest_move_of_a_host_atom_Å": 2.82, "the_cell's_moment_μB": 1, "moment_on_the_guest_μB": 0.27, "highest_filled_orbital": {"eV": 0.0, "percent_on_the_guest": 0}, "lowest_empty_orbital": {"eV": 0.28, "percent_on_the_guest": 32}}, "+3": {"is_settled": false, "nearest_atoms_Å": {"O": [2.14, 2.14, 2.14, 2.18, 2.21, 2.22]}, "largest_move_of_a_host_atom_Å": 2.8, "the_cell's_moment_μB": 2, "moment_on_the_guest_μB": 0.71, "highest_filled_orbital": {"eV": 0.05, "percent_on_the_guest": 27}, "lowest_empty_orbital": {"eV": 0.89, "percent_on_the_guest": 42}}, "+2": {"nearest_atoms_Å": {"O": [2.06, 2.27, 2.27, 2.31, 2.39, 2.45], "Zn": [2.48, 2.57]}, "largest_move_of_a_host_atom_Å": 1.32, "the_cell's_moment_μB": 1, "moment_on_the_guest_μB": 0.36, "highest_filled_orbital": {"eV": 0.07, "percent_on_the_guest": 24}, "lowest_empty_orbital": {"eV": 0.7, "percent_on_the_guest": 42}}, "+1": {"nearest_atoms_Å": {"O": [2.1, 2.18, 2.27, 2.58], "Zn": [2.45]}, "largest_move_of_a_host_atom_Å": 1.54, "the_cell's_moment_μB": 0, "highest_filled_orbital": {"eV": 0.56, "percent_on_the_guest": 40}, "lowest_empty_orbital": {"eV": 2.71, "percent_on_the_guest": 2}}}}, "HSE06": {"moments_and_shares": "Hirshfeld's and Voronoi's, in our DFT code", "by_charge": {"+3": {"nearest_atoms_Å": {"O": [1.98, 1.99, 2.0, 2.06, 2.41, 2.43]}, "largest_move_of_a_host_atom_Å": 2.74, "the_cell's_moment_μB": 0, "highest_filled_orbital": {"eV": 0.25, "percent_on_the_guest": 19}, "lowest_empty_orbital": {"eV": 2.53, "percent_on_the_guest": 40}}, "+2": {"nearest_atoms_Å": {"O": [2.04, 2.24, 2.26, 2.27, 2.39, 2.45], "Zn": [2.47]}, "largest_move_of_a_host_atom_Å": 1.34, "the_cell's_moment_μB": 1, "moment_on_the_guest_μB": 0.45, "highest_filled_orbital": {"eV": 0.12, "percent_on_the_guest": 19}, "lowest_empty_orbital": {"eV": 1.99, "percent_on_the_guest": 44}}, "+1": {"nearest_atoms_Å": {"O": [2.09, 2.17, 2.26, 2.58], "Zn": [2.47]}, "largest_move_of_a_host_atom_Å": 1.55, "the_cell's_moment_μB": 0, "highest_filled_orbital": {"eV": 0.66, "percent_on_the_guest": 37}, "lowest_empty_orbital": {"eV": 4.01, "percent_on_the_guest": 1}}}}, "DD-RSH-CAM": {"moments_and_shares": "Hirshfeld's and Voronoi's, in our DFT code", "by_charge": {"+4": {"nearest_atoms_Å": {"O": [1.95, 1.96, 1.97, 2.03, 2.19, 2.22]}, "largest_move_of_a_host_atom_Å": 2.81, "the_cell's_moment_μB": 1, "moment_on_the_guest_μB": 0.28, "highest_filled_orbital": {"eV": 0.0, "percent_on_the_guest": 0}, "lowest_empty_orbital": {"eV": 3.11, "percent_on_the_guest": 31}}, "+3": {"nearest_atoms_Å": {"O": [2.11, 2.11, 2.12, 2.15, 2.18, 2.2]}, "largest_move_of_a_host_atom_Å": 2.81, "the_cell's_moment_μB": 2, "moment_on_the_guest_μB": 0.81, "highest_filled_orbital": {"eV": -0.01, "percent_on_the_guest": 11}, "lowest_empty_orbital": {"eV": 3.96, "percent_on_the_guest": 42}}, "+2": {"nearest_atoms_Å": {"O": [2.02, 2.22, 2.26, 2.27, 2.39, 2.45], "Zn": [2.48]}, "largest_move_of_a_host_atom_Å": 1.36, "the_cell's_moment_μB": 1, "moment_on_the_guest_μB": 0.51, "highest_filled_orbital": {"eV": 0.12, "percent_on_the_guest": 16}, "lowest_empty_orbital": {"eV": 3.78, "percent_on_the_guest": 50}}, "+1": {"nearest_atoms_Å": {"O": [2.1, 2.19, 2.26, 2.58, 2.62], "Zn": [2.48]}, "largest_move_of_a_host_atom_Å": 1.53, "the_cell's_moment_μB": 0, "highest_filled_orbital": {"eV": 0.69, "percent_on_the_guest": 35}, "lowest_empty_orbital": {"eV": 5.5, "percent_on_the_guest": 1}}}}}, "structure": {"host": {"relaxed_in": "r²SCAN", "relaxed_by": "our DFT code", "cell": {"a": 6.133, "c": 8.615}, "sites": [["Zn", "4a", 0, 0.225, 0], ["Zn", "4c", 0.2538, 0.2538, 0.375], ["Sn", "4b", 0.5, 0.2339, 0], ["O", "8d", 0.0103, 0.2554, 0.7561], ["O", "8d", 0.2574, 0.4776, 0.9901]], "starting_structure": "a calculated one from the Alexandria database"}, "defect_in_r²SCAN": {"supercell_vectors_Å": [[6.133, 6.133, -8.615], [6.133, -6.133, -8.615], [-6.133, 6.133, -8.615]], "the_16_nearest_atoms_from_the_guest_by_charge_Å": {"+4": [["O", 0.12, 0.03, -2.01], ["O", -0.14, 0.02, 2.01], ["O", 1.52, -1.36, -0.07], ["O", -1.59, 1.36, 0.01], ["O", 1.62, 1.53, -0.15], ["O", -1.69, -1.47, -0.29], ["Zn", -1.38, -1.16, -2.36], ["Zn", -1.51, -1.53, 2.12], ["Sn", -1.55, 1.58, 2.13], ["Sn", 3.1, 0.0, -0.08], ["Zn", 1.54, -1.48, -2.26], ["Sn", 1.44, 1.63, -2.26], ["Sn", -3.2, -0.07, -0.06], ["Zn", 1.56, 0.05, 3.17], ["Zn", 1.46, -3.08, 1.04], ["O", -2.96, 0.04, 1.97]], "+3, not settled": [["O", -0.17, 0.06, 2.13], ["O", 0.14, 0.05, -2.13], ["O", 1.59, -1.42, -0.1], ["O", 1.58, 1.5, -0.13], ["O", -1.67, -1.42, -0.28], ["O", -1.68, 1.45, 0.04], ["Zn", -1.36, -1.11, -2.34], ["Zn", -1.49, -1.48, 2.16], ["Zn", 1.52, -1.46, -2.23], ["Sn", -1.54, 1.6, 2.14], ["Sn", 3.08, -0.01, -0.07], ["Sn", 1.42, 1.63, -2.24], ["Sn", -3.19, -0.02, -0.04], ["Zn", 1.52, 0.08, 3.18], ["Zn", 1.47, -3.05, 1.04], ["O", -2.98, 0.06, 2.0]], "+2": [["O", -0.38, -0.02, 2.03], ["O", 1.49, 1.67, -0.41], ["O", 1.58, -1.58, -0.43], ["O", -0.08, -0.03, -2.31], ["O", -1.76, 1.58, -0.28], ["O", -1.82, -1.63, -0.19], ["Zn", -1.98, -0.02, -1.5], ["Zn", 2.56, 0.1, 0.19], ["Zn", -1.66, 1.58, 1.93], ["Zn", -0.19, 3.01, -0.31], ["Sn", -1.73, -1.58, 1.93], ["Sn", 1.31, -1.57, -2.5], ["Zn", 1.25, 1.61, -2.52], ["Zn", -0.21, -3.28, -0.3], ["O", -0.27, -3.0, 1.76], ["O", -0.26, 3.08, 1.76]], "+1": [["O", 0.89, -1.83, 0.5], ["O", 0.83, 2.01, 0.14], ["O", -0.95, 0.22, -2.05], ["Zn", 1.06, 1.35, -1.75], ["O", -0.56, 0.1, 2.52], ["O", -2.18, -1.51, 0.21], ["Zn", -2.28, 0.18, 1.38], ["O", -2.17, 1.81, 0.23], ["Sn", 0.95, -1.46, 2.51], ["Zn", 0.97, 1.72, 2.46], ["Sn", -0.71, -3.09, 0.32], ["O", 2.54, 0.19, -2.02], ["Sn", -2.34, -1.36, -1.88], ["O", 2.25, 0.13, 2.46], ["Sn", -0.74, 3.27, 0.28], ["O", -0.85, -2.84, -1.76]]}}}, "notes": {"on all the methods": ["Charges from +5 to −1 were calculated, in a supercell of 112 atoms whose images lie 12.2 Å apart. There, at one mean-value k-point, away from Γ, VASP relaxed 104 defect structures with PBEsol, and then, with r²SCAN, the best at each charge that the defect held. A relaxation stops, often at its first step in the second functional, once it is predicted to gain under 4 meV more in the first or 8 meV in the second (16 after its first step), and that gain is counted. One that runs out of steps may have up to 50 meV left. The size correction (after Kumagai and Oba) uses a static permittivity of 10.9. Of the structures in PBEsol, 48 began from random places, at charges of +4, +3, +2 and +1, and 17 of these came to no usable end. Where PBEsol left other forms near the best there, the lowest few were relaxed in r²SCAN too. Last, eight in PBEsol began from the best structure of a nearby charge. That stage found no clearly lower state that is counted. Since the first supercell's size can decide between close structures, two more of them, at charges of +2 and +1, were relaxed in r²SCAN in a larger one too. No clearly lower state came of that. Its best at +5 was so far from stable in PBEsol that it was taken no further.", "Only its likeliest places and some random ones were calculated, so a lower one may have been missed.", "A guest that takes a host atom's site, and leaves that atom between the others, can count as this defect too, but the search often misses such forms. The values aren't compared with those of the two as separate defects, which may cost less.", "Only the nearest neighbours are listed, so longer bonds may be left out.", "Every value leaves out spin–orbit coupling, which in r²SCAN hardly changes the host's gap.", "The host was relaxed with its symmetry kept. On a coarser k-mesh that both codes took, VASP's gap with the supercell's PAW files differs from our DFT code's in HSE06 by −0.052 eV (−1.6%), and in DD-RSH-CAM by −0.070 eV (−1.5%). The conduction-band bottom is set by our DFT code's gap, so depths below it from VASP's cells would change by as much against VASP's own.", "DD-RSH-CAM's share of exact exchange comes from the electronic permittivity in r²SCAN, and wasn't made self-consistent. Fitted to the screening in the random-phase approximation on r²SCAN's bands, its inverse range is 1.46 Å⁻¹.", "The search can still miss a lower structure. In 91 settled defects of a random sample, twelve further random starting structures at each charge that they held lowered the least energy at some Fermi level by over 0.1 eV in 11, in r²SCAN's first supercell. The median of those falls was 0.4 eV (17% of the gap), and the largest 1.9 eV. Counting unstable charges too, 27 of 424 states fell by over 0.1 eV. This record's values include no such further random structures.", "To scale any error here, 0.1 eV is 3.1% of this crystal's gap in HSE06. The tests and other runs of ours that the methods' notes cite mostly used earlier builds of the programs."], "on r²SCAN": ["Aligned by the mean electrostatic potential, HSE06's valence-band top lies 0.96 eV below r²SCAN's, and its conduction-band bottom 0.30 eV above r²SCAN's, whose gap is 2.01 eV with the supercell's settings. Unless it is said below, a deep level stays put while those edges move, so its depth changes by that edge's shift.", "With r²SCAN, VASP also relaxed the states that are stable or nearly so in a larger supercell, of 280 atoms whose images lie 16.2 Å apart, and corrected them likewise. That changed their energies by +0.04 eV at +4, +0.10 eV at +3, +0.04 eV at +2 and −0.01 eV at +1. The results include those changes, while the structures and the relaxation that follows a capture are the first cell's. Any other charge takes the change of the nearest one that was repeated. Counting from the valence-band top, the first cell alone gave (+4/+3) at 0.19 eV; (+3/+2) at 0.85 eV; (+2/+1) at 1.19 eV; (+1/0) shallow, about 0.028 eV from the conduction-band bottom by a hydrogen-like model.", "The level (+1/0) is shallow: no deeper state of its electron was found by a search that began in PBEsol, and a hydrogen-like model with a calculated band mass of 0.25 free-electron masses binds it by roughly 0.028 eV.", "At a charge of +1, it has 3 O at 2.10 to 2.27 Å and 1 Zn at 2.45 Å, and one Zn atom has moved 1.5 Å away from it. At a charge of +2, with one unpaired electron and 56% of the atoms' spin on one Ag and one O, it has 6 O at 2.06 to 2.45 Å and 1 Zn at 2.48 Å, and one Zn atom has moved 1.3 Å away from it. At a charge of +3, with two unpaired electrons and 36% of the atoms' spin on one Ag, it has 6 O at 2.14 to 2.22 Å, and one Zn atom has moved 2.8 Å away from it. At a charge of +4, with one unpaired electron and 69% of the atoms' spin on one Ag and two O, it has 6 O at 2.01 to 2.26 Å, and one Zn atom has moved 2.8 Å away from it.", "At a charge of +2 the defect can capture an electron from the conduction-band bottom, which frees 2.13 eV. The atoms then rearrange, by 30.2 amu^½ Å in mass-weighted distance, and give 0.81 eV to phonons, so the emission peaks at 1.32 eV. Of that relaxation, 0.29 eV is the correction for the cell's size, mostly for the ions' polarisation beyond it. The motion and its forces are only those within the cell. An atom moves by 1.5 Å or more, even to the nearest copy of the final structure. Any error in HSE06's gap passes into these energies. One pair of parabolas doesn't describe so long a move, so the phonons' energy, the Huang–Rhys factor and the barrier can't be trusted. This isn't the light of a transition within Ag's own d or f shells, which wasn't calculated. In our tests of an earlier version of this method in GaN, emission peaks were 0.15 to 0.9 eV too low, or 4 to 26% of its gap.", "Where Ag has a partly filled d or f shell, its levels are less sure, since r²SCAN misplaces such a shell. The spin isn't settled, since in the first supercell, with no unpaired electrons the charge of +3 lies only about 0.02 eV higher than with two. That near the valence-band top, and at so high a charge, (+4/+3) may not lie in the gap at all, given the error of the correction for the cell's size.", "These numbers aren't settled, and are only for information. With the Fermi level at the valence-band top, the formation energy came out at 10.06 eV at a charge of −1.", "With the Fermi level less than 0.37 eV above the valence-band top its energy is below zero, so it would form until it had pushed the Fermi level back.", "The size correction reaches 2.8 eV in the first supercell, so the energy at a charge of +4 and +3 is less sure. The level (+4/+3) lies inside r²SCAN's own valence band, and would leave the gap if it moved with that edge to HSE06's. The level (+3/+2) lies inside r²SCAN's own valence band, and would leave the gap if it moved with that edge to HSE06's. By this method, the last hole at a charge of +4 is bound hardly more deeply, if at all, than one that traps itself in the perfect crystal, which gains 0.42 eV with its self-interaction avoided. So it may belong or pass to the host, and that charge may not be stable. HSE06 often makes so wide a gap too narrow, by a few tenths of an eV or, in the widest, by over 2 eV, so levels may lie further from one edge or both than is given, and one just inside the true gap may be missed. The edges' error also passes into the formation energies of charged states, and of those with a shallow or localised carrier.", "The chemical potentials rest on energies at 0 K in r²SCAN, by our DFT code, of the elements, the host and any competing phases, each relaxed within its symmetry and searched for lower magnetic states in small cells. Those phases were picked from lists of known and predicted crystals by earlier calculations and learned potentials' estimates, so one may have been missed. Unmeasured cells that seem to be only the host with a little of the guest weren't counted.", "At a charge of +4 and +3 it has in effect taken one Zn's site in the first supercell, so the atom without a site is the host's."], "on HSE06": ["Our DFT code then relaxed the perfect cell and seven of the defect's structures in HSE06, on the same lattice. The perfect cell's atoms moved by up to 0.02 Å, which gained 0.13 eV, and the defect's structures were given the same moves beforehand. The valence-band top and the gap of 3.31 eV are HSE06's by our DFT code for the crystal's own cell, whose atoms were relaxed likewise, but on a k-mesh and with its symmetry kept. That widened the gap by 0.04 eV.", "At each structure's end our DFT code searched for a lower electronic state, with the net spin free. The atoms were held in that search, so it can miss a state that is lower only once they have moved. For the states that count it found none more than 0.03 eV lower.", "With r²SCAN, VASP also relaxed the states that are stable or nearly so in a larger supercell, of 280 atoms whose images lie 16.2 Å apart, and corrected them likewise. That changed their energies by +0.04 eV at +4, +0.10 eV at +3, +0.04 eV at +2 and −0.01 eV at +1. HSE06 wasn't run in that cell, and its energies at those charges are given the same changes. Any other charge takes the change of the nearest one that was repeated.", "As the Fermi level rises through the gap, the defect's charge goes from +3 to +2, then +1, then 0. (+3/+2) lies 0.70 eV above the valence-band top and 2.61 eV below the conduction-band bottom. (+2/+1) lies 0.87 eV above the valence-band top and 2.44 eV below the conduction-band bottom. (+1/0) is shallow: no deeper state of its electron was found, and a hydrogen-like model with a calculated band mass of 0.25 free-electron masses binds it by roughly 0.028 eV. No negative state was found to be stable in the gap.", "Counting from the valence-band top, the study from r²SCAN's energies, in HSE06's gap of 3.27 eV on r²SCAN's structure, has (+4/+3) at 0.25 eV; (+3/+2) at 0.79 eV; (+2/+1) at 1.14 eV; (+1/0) shallow, about 0.028 eV from the conduction-band bottom by a hydrogen-like model.", "At a charge of +1, it has 3 O at 2.09 to 2.26 Å and 1 Zn at 2.47 Å, and one Zn atom has moved 1.5 Å away from it. At a charge of +2, with one unpaired electron and 63% of the atoms' spin on one Ag and one O, it has 6 O at 2.04 to 2.45 Å and 1 Zn at 2.47 Å, and one Zn atom has moved 1.3 Å away from it. At a charge of +3, it has 5 O at 1.98 to 2.41 Å, and one Zn atom has moved 2.7 Å away from it.", "In HSE06 some of the charge is in a band at a charge of 0, so that state is left out.", "The defect's own relaxation in HSE06 gained 0.10 eV at +4, 0.06 eV at +3, 0.06 eV at +2, 0.03 eV at +1 and 0.04 eV at −1.", "At a charge of +2 the defect can capture an electron from the conduction-band bottom, which frees 2.44 eV. The atoms then rearrange, by 30.5 amu^½ Å in mass-weighted distance, and give 1.00 eV to phonons, so the emission peaks at 1.44 eV. Of that relaxation, 0.30 eV is the correction for the cell's size, mostly for the ions' polarisation beyond it. The motion and its forces are only those within the cell. An atom moves by 1.5 Å or more, even to the nearest copy of the final structure. Any error in HSE06's gap passes into these energies. One pair of parabolas doesn't describe so long a move, so the phonons' energy, the Huang–Rhys factor and the barrier can't be trusted. This isn't the light of a transition within Ag's own d or f shells, which wasn't calculated. This hybrid's light, as it's calculated here, wasn't checked against measurement.", "Where Ag has a partly filled d or f shell, its levels are less sure, since its starting structures and spins come from semilocal functionals, and a hybrid too can misplace such a shell.", "These further numbers aren't settled. A state at a charge of 0 isn't counted, since some of the charge is in a band. If it is counted, then by HSE06's own states, at +4, +3, +2, +1, 0 and −1, (+1/0) lies 0.48 eV inside the conduction band. The energy of so spread an electron depends on the cell. At its one k-point, the perfect crystal's lowest empty level lies 0.71 eV above the conduction-band bottom, and the electron gains up to 0.10 eV by exchange with itself.", "A shallow level's depth isn't the hybrid's own, since the model takes the mass and permittivity that the study in r²SCAN used. The charge +2 is stable by only 0.09 eV, which is within this method's error, so it may not be stable at all. HSE06 often makes so wide a gap too narrow, by a few tenths of an eV or, in the widest, by over 2 eV, so levels may lie further from one edge or both than is given, and one just inside the true gap may be missed.", "At a charge of +3 it has in effect taken one Zn's site in the first supercell, so the atom without a site is the host's."], "on DD-RSH-CAM": ["Our DFT code then relaxed the perfect cell and eight of the defect's structures in DD-RSH-CAM, on the same lattice. The perfect cell's atoms moved by up to 0.04 Å, which gained 0.55 eV, and the defect's structures were given the same moves beforehand. The valence-band top and the gap of 4.78 eV are DD-RSH-CAM's by our DFT code for the crystal's own cell, whose atoms were relaxed likewise, but on a k-mesh and with its symmetry kept. That widened the gap by 0.08 eV. DD-RSH-CAM's share of exact exchange falls from 100% at short range to 24% at long range, which is the inverse of the crystal's electronic permittivity, and is half way between at 0.3 Å.", "At each structure's end our DFT code searched for a lower electronic state, with the net spin free. The atoms were held in that search, so it can miss a state that is lower only once they have moved. For the states that count it found none more than 0.03 eV lower.", "At a charge of +3 the defect was also relaxed from the structure and spin that it has in HSE06, which gave no clearly lower state that it holds tightly.", "With r²SCAN, VASP also relaxed the states that are stable or nearly so in a larger supercell, of 280 atoms whose images lie 16.2 Å apart, and corrected them likewise. That changed their energies by +0.04 eV at +4, +0.10 eV at +3, +0.04 eV at +2 and −0.01 eV at +1. DD-RSH-CAM wasn't run in that cell, and its energies at those charges are given the same changes. Any other charge takes the change of the nearest one that was repeated.", "As the Fermi level rises through the gap, the defect's charge goes from +4 to +3, then +2, then +1, then 0. (+4/+3) lies 0.56 eV above the valence-band top and 4.22 eV below the conduction-band bottom. (+3/+2) lies 1.49 eV above the valence-band top and 3.29 eV below the conduction-band bottom. (+2/+1) lies 1.77 eV above the valence-band top and 3.01 eV below the conduction-band bottom. (+1/0) is shallow: no deeper state of its electron was found, and a hydrogen-like model with a calculated band mass of 0.25 free-electron masses binds it by roughly 0.028 eV. No negative state was found to be stable in the gap.", "Counting from the valence-band top, the study from r²SCAN's energies, in HSE06's gap of 3.3 eV, has (+4/+3) at 0.25 eV; (+3/+2) at 0.79 eV; (+2/+1) at 1.14 eV; (+1/0) shallow, about 0.028 eV from the conduction-band bottom by a hydrogen-like model. That puts (+4/+3) 3.02 eV, (+3/+2) 2.49 eV and (+2/+1) 2.13 eV below HSE06's conduction-band bottom.", "At a charge of +1, it has 3 O at 2.10 to 2.26 Å and 1 Zn at 2.48 Å, and one Zn atom has moved 1.5 Å away from it. At a charge of +2, with one unpaired electron and 49% of the atoms' spin on one Ag, it has 6 O at 2.02 to 2.45 Å, and one Zn atom has moved 1.4 Å away from it. At a charge of +3, with two unpaired electrons and 39% of the atoms' spin on one Ag, it has 6 O at 2.11 to 2.20 Å, and one Zn atom has moved 2.8 Å away from it. At a charge of +4, with one unpaired electron and 79% of the atoms' spin on one Ag and two O, it has 6 O at 1.95 to 2.22 Å, and one Zn atom has moved 2.8 Å away from it.", "In DD-RSH-CAM some of the charge is in a band at a charge of 0, so that state is left out.", "The defect's own relaxation in DD-RSH-CAM gained 0.19 eV at +4, 0.10 eV at +3, 0.14 eV at +2, 0.06 eV at +1 and 0.06 eV at −1.", "At a charge of +2 the defect can capture an electron from the conduction-band bottom, which frees 3.01 eV. The atoms then rearrange, by 30.8 amu^½ Å in mass-weighted distance, and give 1.17 eV to phonons, so the emission peaks at 1.84 eV. Of that relaxation, 0.31 eV is the correction for the cell's size, mostly for the ions' polarisation beyond it. The motion and its forces are only those within the cell. An atom moves by 1.5 Å or more, even to the nearest copy of the final structure. Any error in DD-RSH-CAM's gap passes into these energies. One pair of parabolas doesn't describe so long a move, so the phonons' energy, the Huang–Rhys factor and the barrier can't be trusted. This isn't the light of a transition within Ag's own d or f shells, which wasn't calculated. This hybrid's light, as it's calculated here, wasn't checked against measurement.", "Where Ag has a partly filled d or f shell, its levels are less sure, since its starting structures and spins come from semilocal functionals, and a hybrid too can misplace such a shell.", "These further numbers aren't settled. A state at a charge of 0 isn't counted, since some of the charge is in a band. If it is counted, then by DD-RSH-CAM's own states, at +4, +3, +2, +1, 0 and −1, (+1/0) lies 0.20 eV inside the conduction band. The energy of so spread an electron depends on the cell. At its one k-point, the perfect crystal's lowest empty level lies 0.74 eV above the conduction-band bottom, and the electron gains up to 0.40 eV by exchange with itself.", "A shallow level's depth isn't the hybrid's own, since the model takes the mass and permittivity that the study in r²SCAN used. In the study in r²SCAN, the last hole at a charge of +4 is bound hardly more deeply, if at all, than one that traps itself in the perfect crystal, which gains 0.42 eV with its self-interaction avoided. So it may belong or pass to the host, and that charge may not be stable. In our tests on oxides of Zn, Cd or main-group metals, DD-RSH-CAM's gap was usually wider than the measured one, in nine of them by 0.7 eV on average. So this gap may be too wide, and levels may lie nearer one edge or both than is given.", "At a charge of +4 and +3 it has in effect taken one Zn's site in the first supercell, so the atom without a site is the host's."]}, "run_times": ["HSE06 single point, with a search for lower states, in our DFT code (112 atoms): 18 s on one H100.", "HSE06 relaxation, with a search for lower states, in our DFT code (112 atoms): 21 s on one H200.", "HSE06 band edges of the host in our DFT code (28 atoms): 30 s on 16 vCPUs (AMD EPYC).", "HSE06 relaxation of the host's own cell in our DFT code (28 atoms): 87 s on 8 vCPUs (AMD EPYC).", "HSE06 band edges of the host in our DFT code (28 atoms): 61 s on 8 vCPUs (AMD EPYC).", "HSE06 relaxation, with a search for lower states, in our DFT code, 8 runs (113 atoms): 496 to 2,259 s each on 16 vCPUs (AMD EPYC, Intel Xeon).", "DD-RSH-CAM single point, with a search for lower states, in our DFT code, 2 runs (112 to 113 atoms): 259 to 419 s each on 16 vCPUs (AMD EPYC, Intel Xeon).", "DD-RSH-CAM relaxation, with a search for lower states, in our DFT code, 10 runs (112 to 113 atoms): 544 to 3,129 s each on 16 vCPUs (AMD EPYC, Intel Xeon).", "DD-RSH-CAM band edges of the host in our DFT code (28 atoms): 41 s on 16 vCPUs (AMD EPYC).", "DD-RSH-CAM relaxation of the host's own cell in our DFT code (28 atoms): 169 s on 8 vCPUs (Intel Xeon).", "DD-RSH-CAM band edges of the host in our DFT code (28 atoms): 123 s on 8 vCPUs (AMD EPYC).", "HSE06 single point, with a search for lower states, in our DFT code (113 atoms): 216 s on 16 vCPUs (Intel Xeon).", "HSE06 single point of a reference in our DFT code (1 atoms): 16 s on 8 vCPUs (AMD EPYC).", "r²SCAN single point, with a search for lower states, in our DFT code, 5 runs (112 to 113 atoms): 48 to 133 s each on 16 vCPUs (Intel Xeon).", "r²SCAN single point of a reference in our DFT code (1 atoms): 4 s on 8 vCPUs (AMD EPYC).", "G₀W₀ of the host in our DFT code (28 atoms): 31 s on 16 vCPUs (AMD EPYC).", "G₀W₀ of a doped supercell in our DFT code (113 atoms): 118 s on 16 vCPUs (Intel Xeon)."]}